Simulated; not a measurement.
{"formula": "PtAu2Ga2Sn2", "space_group": "C2/m", "property": "optical response and colour of a metal", "method": {"name": "r²SCAN", "program": "dft", "known_error": "In our tests on 21 metals, its reflectance near 633 nm missed the measured one by 4 percentage points in the median, but by 19 to 28 in copper, TiN and AuAl₂, and in an earlier test by 38 in VN."}, "notes": ["The spectrum is that of independent particles, without local fields or spin–orbit coupling. The free electrons' damping isn't calculated, but taken as 0.1 eV. The transitions between bands are smeared by 0.1 eV, and their lifetimes, which would smooth peaks and dips, are left out.", "A reflectance is a flat surface's at normal incidence, and the colour is that of its mirror reflection in daylight. They and ε are means over polarisations. The film is free-standing and has that mean ε, and the sunlight is AM1.5G. The sphere is far smaller than the wavelength, and a value for a range is a mean over photon energy.", "r²SCAN puts the filled d bands of Au too high, so any transitions from them begin too low, in a true metal by some tenths of an eV.", "The lowest plasmon is taken as the first energy at which ε₁ rises through zero with an ε₂ under 2, or under 5 if that zero is sharp. The strongest peak of energy loss can lie far higher. Over 8 eV ε₁ often grazes zero, so the plasmon can be many eV wide, and another zero could have counted. Its energy hasn't been tested against measurement."], "values": {"unscreened_plasma_energy_of_free_electrons_eV": 6.16, "least_unscreened_plasma_energy_over_polarisations_eV": 4.71, "polarisation_of_plasmon_and_onset": "in the direction in which the crystal conducts best", "lowest_plasmon_eV": 12.3, "interband_onset_eV": null, "reflectance_percent": {"450 nm": 65, "550 nm": 65, "633 nm": 68, "650 nm": 69}, "permittivity_at_633_nm": {"ε1": -11, "ε2": 22}, "interband_ε2": {"0.5 eV": 79, "0.75 eV": 62, "1 eV": 44, "1.25 eV": 36, "1.5 eV": 28, "2 eV": 21, "3 eV": 13, "5 eV": 5.0}, "plasmonic_quality_−ε1/ε2_at_633_nm": 0.53, "colour_CIELAB": {"L*": 85, "a*": 2, "b*": 0, "C*": 2}, "sunlight_absorbed_by_an_opaque_piece_percent": 29, "daylight_through_a_10_nm_film_percent": 20, "width_of_hyperbolic_range_eV": 0.0, "absorption_of_a_small_sphere_in_water_um2_per_um3": {"400 to 700 nm": 13, "700 to 1350 nm": 3.2}, "mean_interband_ε2_from_800_to_2500_nm": 48}, "structure": {"cell": {"a": 12.794, "b": 3.965, "c": 6.353, "beta": 117.51}, "sites": [["Pt", "2a", 0, 0, 0], ["Au", "4i", 0.2617, 0, 0.3265], ["Ga", "4i", 0.088, 0, 0.4529], ["Sn", "4i", 0.3712, 0, 0.0449]], "relaxed_in": "r²SCAN", "starting_structure": "a calculated one from the Alexandria database"}, "ground_state": {"method": "r²SCAN", "program": "dft", "energy_above_hull_meV_per_atom": 95, "magnetic_order": "none"}, "notes_on_the_results": {"notes": ["The free electrons' plasma energy is 6.16 eV (6.9 along b, 6.6 at 25° from c and 4.7 at 52° from a). The plasmon is given for light polarised in the direction in which the crystal conducts best. With the transitions between bands, the lowest plasmon lies at 12.30 eV, where that polarisation's ε₁ rises through zero and ε₂, with the free electrons' part, is 1.3.", "For light polarised in the direction in which the crystal conducts best, the ε₂ of the transitions between bands is already over 1 at 0.3 eV, the lowest energy that is looked at, so no onset is given. A clear window, in which it stays under 1 just above the plasmon, is looked for only where the plasmon lies under 5 eV.", "At 633 nm, by axis, ε is −17 + 17i along b, −14 + 20i at 8° from c and −3.6 + 27i nearly perpendicular to the bc plane. Depending on the polarisation, the reflectance runs from 61 to 74%, a contrast of 13 points.", "The absorption of a small sphere of it in water has no strong, clear peak between 0.5 and 5 eV, but rises to 105 μm² per μm³ by 5 eV. The sphere's plasmon needs ε₁ near −3.5 and a small ε₂.", "From 0.96 eV to 1.21 eV, ε₁ is negative for one polarisation and positive for another. But to count as hyperbolic it has to be larger in size than ε₂ in both, and no such range is 0.05 eV wide. Within that stretch it comes nearest at 1.12 eV, where ε is −48 + 44i at 13° from c and 2.2 + 42i at 41° from a."]}, "run_times": {"this_property": ["r²SCAN single point with independent-particle optics (7 atoms, 480 k-points, 240-point k-mesh for the optics, 105 bands, k·p interpolation between the k-points): 81 s on 4 vCPUs (Intel Xeon)."]}}